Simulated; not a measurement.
{"formula": "CaSe", "space_group": "R3m", "property": "spin–orbit splittings at the band edges", "method": {"name": "r²SCAN with spin–orbit coupling", "program": "dft", "known_error": "In our tests on 11 semiconductors with no atom heavier than tellurium, r²SCAN's split-off energies were typically 5% under the measured ones (in Carrier and Wei, arXiv:cond-mat/0403409), while its gaps are usually too narrow, and its spin splittings have had only one test against measurement (Sakano et al., arXiv:1205.3005)."}, "notes": ["The bands, and so the gap, were made self-consistent with spin–orbit coupling, with no atom moved.", "Coordinates of k are in the reciprocal axes of the conventional cell.", "The remaining notes are on the crystal's structure and ground state.", "The gap in r²SCAN+rVV10 is typically 20 to 30% too narrow, by our tests."], "values": {"r²SCAN_gap_without_the_coupling_eV": 2.61, "r²SCAN_gap_with_the_coupling_eV": 2.51, "valence_top_at": "zone-boundary point k = (0, 0, 1.5)", "conduction_bottom_at": "zone-boundary point k = (0, 0.5, 1)", "valence_split_off_energy_eV": 0.35, "valence_spin_splitting_meV": 0, "valence_spin_splitting_coefficient_α_eV_Å": "under 0.05", "conduction_spin_splitting_meV": 0, "conduction_spin_splitting_coefficient_α_eV_Å": "under 0.05"}, "measured": ["Measured on CaSe (Fm-3m): band gap 3.85 eV.", "Measured on CaSe (phase not stated): band gap 3.85 eV (2 K, indirect, X-Γ)."], "structure": {"cell": {"a": 4.1, "c": 21.521}, "sites": [["Ca", "3a", 0, 0, 0], ["Ca", "3a", 0, 0, 0.1693], ["Se", "3a", 0, 0, 0.4161], ["Se", "3a", 0, 0, 0.5863]], "relaxed_in": "r²SCAN+rVV10", "starting_structure": "a calculated one from the Alexandria database"}, "ground_state": {"method": "r²SCAN+rVV10", "program": "dft", "energy_above_hull_meV_per_atom": 110, "magnetic_order": "none"}, "notes_on_the_results": {"notes": ["Without the coupling, the valence edge at Γ has three levels within 296 meV. With it, the second pair of levels there lies 240 meV lower than the first, and the third 530 meV lower. That fits one threefold level which the crystal field has split, with a split-off energy of 350 meV, though the levels' orbitals weren't examined.", "Without the coupling, the conduction edge isn't a threefold level that lies clear of the other bands, so it gets no split-off energy.", "Spins at the valence edge: the band's two branches lie within 1 meV of each other. Near the zone-boundary point k = (0, 0, 1.5) they have no splitting that is linear in k, or one with a coefficient under 0.05 eV Å.", "Spins at the conduction edge: the band's two branches lie within 1 meV of each other. Near the zone-boundary point k = (0, 0.5, 1) they have no splitting that is linear in k, or one with a coefficient under 0.05 eV Å. The fit gives about 0.042, which is too small to be resolved here.", "The remaining notes are on the crystal's structure and ground state.", "The crystal lies 110 meV per atom above another structure of this formula, a measured one (COD 9008607) in space group Fm-3m."]}, "run_times": {"this_property": ["r²SCAN single point, 2 runs (4 atoms): 4 s (108 k-points) and 8 s (392 k-points) on 4 vCPUs (Intel Xeon).", "r²SCAN single point with band energies, 2 runs (4 atoms, 108 k-points): 5 s (bands at 8 k-points) and 8 s (bands at 68 k-points) on 4 vCPUs (Intel Xeon).", "r²SCAN+SOC single point with band energies (4 atoms, 108 k-points, with a search for the band edges over many further k-points): 5 s on 16 vCPUs (AMD EPYC).", "Together these used 3.0 vCPU-minutes."]}}